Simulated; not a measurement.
{"formula": "C10H9AgF3N3O3S", "space_group": "P-1", "property": "spin–orbit splittings at the band edges", "method": {"name": "r²SCAN with spin–orbit coupling", "program": "dft", "known_error": "In our tests on 11 semiconductors with no atom heavier than tellurium, r²SCAN's split-off energies were typically 5% under the measured ones (in Carrier and Wei, arXiv:cond-mat/0403409), while its gaps are usually too narrow, and its spin splittings have had only one test against measurement (Sakano et al., arXiv:1205.3005)."}, "notes": ["The bands, and so the gap, were made self-consistent with spin–orbit coupling, with no atom moved.", "The crystal has an inversion, which with time reversal keeps every level twofold, so no band's spins are split.", "Coordinates of k are in the reciprocal axes of the conventional cell.", "The remaining notes are on the crystal's structure and ground state.", "r²SCAN+rVV10 puts Cu's and Ag's filled d levels too high, so such a compound's gap is typically 0.6 to 1.1 eV too narrow, and can close."], "values": {"r²SCAN_gap_without_the_coupling_eV": 3.54, "r²SCAN_gap_with_the_coupling_eV": 3.5, "valence_top_at": "zone-boundary point k = (0, 0.5, −0.5)", "conduction_bottom_at": "zone-boundary point k = (−0.5, 0.5, 0.5)", "valence_spin_splitting_meV": 0, "valence_spin_splitting_coefficient_α_eV_Å": 0, "conduction_spin_splitting_meV": 0, "conduction_spin_splitting_coefficient_α_eV_Å": 0}, "structure": {"cell": {"a": 7.599, "b": 7.922, "c": 11.637, "alpha": 89.06, "beta": 97.56, "gamma": 110.47}, "sites": [["Ag", "2i", 0.1601, 0.413, 0.2271], ["C", "2i", 0.1067, 0.8019, 0.163], ["C", "2i", 0.154, -0.0064, 0.1806], ["C", "2i", 0.1576, 0.642, 0.5998], ["C", "2i", 0.1948, 0.7529, 0.0655], ["C", "2i", 0.2033, 0.1643, 0.5975], ["C", "2i", 0.249, 0.8655, 0.974], ["C", "2i", 0.2887, 0.5378, 0.9875], ["C", "2i", 0.3262, 0.706, 0.5446], ["C", "2i", 0.3265, 0.8095, 0.8868], ["C", "2i", 0.3463, 0.6418, 0.8933], ["O", "2i", 0.3202, 0.2219, 0.8189], ["O", "2i", 0.4844, 0.8651, 0.3036], ["O", "2i", 0.505, 0.563, 0.3162], ["N", "2i", 0.0227, 0.5935, 0.6444], ["N", "2i", 0.1903, 0.1464, 0.1941], ["N", "2i", 0.2148, 0.5912, 0.0724], ["H", "2i", 0.0484, 0.2593, 0.8517], ["H", "2i", 0.1546, 0.749, 0.2438], ["H", "2i", 0.234, 0.9965, 0.9706], ["H", "2i", 0.313, 0.8009, 0.478], ["H", "2i", 0.3037, 0.4068, 0.9967], ["H", "2i", 0.3721, 0.8977, 0.8159], ["H", "2i", 0.4056, 0.5913, 0.8276], ["H", "2i", 0.4477, 0.7738, 0.6094], ["H", "2i", 0.35, 0.5935, 0.5046], ["S", "2i", 0.4065, 0.2488, 0.7128], ["F", "2i", 0.0745, 0.2419, 0.6068], ["F", "2i", 0.1185, 0.9862, 0.6052], ["F", "2i", 0.2595, 0.1977, 0.4927]], "relaxed_in": "r²SCAN+rVV10", "starting_structure": "a measured one from the Crystallography Open Database"}, "ground_state": {"method": "r²SCAN+rVV10", "program": "dft", "energy_above_hull_meV_per_atom": 324, "magnetic_order": "none"}, "notes_on_the_results": {"notes": ["Without the coupling, neither edge is a threefold level that lies clear of the other bands, so no split-off energy is given.", "The remaining notes are on the crystal's structure and ground state.", "Its volume ends 7% smaller than in the measured structure from which it began. The calculation leaves out thermal and zero-point expansion."]}, "run_times": {"this_property": ["r²SCAN single point, 2 runs (60 atoms): 10 s (18 k-points) and 24 s (75 k-points) on 16 vCPUs (AMD EPYC).", "r²SCAN single point with band energies, 2 runs (60 atoms, 18 k-points): 23 s (bands at 29 k-points) and 38 s (bands at 96 k-points) on 16 vCPUs (AMD EPYC).", "r²SCAN+SOC single point with band energies (60 atoms, 18 k-points, with a search for the band edges over many further k-points): 61 s on 16 vCPUs (AMD EPYC).", "Together these used 42 vCPU-minutes."]}}